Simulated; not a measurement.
{"formula": "Cs2TlTcCl6", "space_group": "Fm-3m", "property": "relaxed structure and formation energy", "method": {"name": "r²SCAN+rVV10", "program": "our DFT code"}, "notes": ["A learned potential took the relaxation's first steps, and DFT finished it. No distortion of lower symmetry was looked for, except any that an order of spins or orbitals brings, so the crystal may be unstable against one.", "The values with spin–orbit coupling rest on a further run, with no atom moved and the spins started along c. All the others leave it out. In our tests on six compounds, our DFT code and VASP differed by 0.01 eV per atom on average in the coupling's effect on the formation energy.", "The hull is built from a list of measured and predicted phases of these elements, in the same method. Most of those were relaxed by a learned potential and then loosely by DFT, which in a few left the potential's cell as it was.", "In our tests the cohesive energies of 22 transition metals missed by 0.4 eV per atom on average, and a compound carries its elements' errors in proportion.", "Without spin–orbit coupling, which lowers free atoms of Tl, Pb, Bi and Po, the cohesive energy is too high.", "The density takes Tc's mass number as 98.", "The formation energy is relative to bcc Cs, hcp Tl, hcp Tc and Cl₂ molecules.", "Our list of phases has no other structure of this formula, so none was compared.", "Technetium has no stable isotope, so this crystal is radioactive.", "Its gap is called direct or indirect in the zone of the magnetic cell, which is twice as large as the crystal's primitive cell and folds its bands.", "Without a U, the gap in r²SCAN+rVV10 of a compound with moments on an open d shell can be several times too narrow.", "r²SCAN+rVV10 can choose the wrong magnetic order, or give one to a crystal that really has none."], "caution": "Some of these results are doubtful; see the notes after them.", "values": {"formation_energy_eV_per_atom": -1.613, "energy_above_hull_meV_per_atom": 75, "cohesive_energy_eV_per_atom": 3.46, "band_gap_eV": 0.62, "gap_is_direct": true, "least_direct_gap_eV": 0.62, "density_g_per_cm3": 4.2, "volume_Å3_per_atom": 30.87, "magnetic_order": "antiferromagnetic", "kind_of_order_is_decided_in_this_method": true, "net_moment_μB_per_formula_unit": 0.0, "formation_energy_with_spin_orbit_eV_per_atom": -1.597, "band_gap_with_spin_orbit_eV": 0.55, "dimensions_of_bonding": 3, "is_polar": false, "nearest_neighbours_Å": {"Tc–Cl": 2.4, "Tl–Cl": 2.97, "Cs–Cl": 3.8}, "neighbours": {"Cs": "12 Cl at 3.80 Å [CsCl₁₂ cuboctahedron]", "Tl": "6 Cl at 2.97 Å [TlCl₆ octahedron]", "Tc": "6 Cl at 2.40 Å [TcCl₆ octahedron]", "Cl": "1 Tc at 2.40 Å, 1 Tl at 2.97 Å (Tc–Cl–Tl 180°) and 4 Cs at 3.80 Å"}, "lowest_mixture_of_other_formulas": [{"formula": "Cs2TcCl6", "space_group": "Fm-3m", "share_of_atoms": 0.675, "formation_energy_eV_per_atom": -1.794, "structure_is_from": "the Materials Project"}, {"formula": "TlCl", "space_group": "Pm-3m", "share_of_atoms": 0.2, "formation_energy_eV_per_atom": -1.214, "structure_is_from": "the Materials Project"}, {"formula": "CsCl", "space_group": "Pm-3m", "share_of_atoms": 0.1, "formation_energy_eV_per_atom": -2.341, "structure_is_from": "the Materials Project"}, {"formula": "Tc", "share_of_atoms": 0.025}], "energy_above_that_mixture_meV_per_atom": 75}, "structure": {"cell": {"a": 10.729}, "sites": [["Cs", "8c", 0.25, 0.25, 0.25], ["Tl", "4a", 0, 0, 0], ["Tc", "4b", 0.5, 0.5, 0.5], ["Cl", "24e", 0.2764, 0, 0]], "relaxed_in": "r²SCAN+rVV10", "before_relaxation": {"source": "a calculated one from the Alexandria database", "space_group": "Fm-3m", "cell": {"a": 10.963}, "sites": [["Cs", "8c", 0.25, 0.25, 0.25], ["Tl", "4a", 0, 0, 0], ["Tc", "4b", 0.5, 0.5, 0.5], ["Cl", "24e", 0.2794, 0, 0]]}}, "notes_on_the_results": {"notes": ["Through its 6 Cl, Tl shares corners with 6 Tc. Through its 6 Cl, Tc shares corners with 6 Tl. That count leaves out Cs.", "A distortion to a lower symmetry strains the crystal by up to 0.6% and shifts atoms by up to 0.03 Å, which is averaged out in the structure that is given.", "Spin–orbit coupling changes the gap by at most a third, and on average narrows the direct gaps by under a third of the least one, so the bands are taken not to be inverted by it."], "on_the_method": {"known_error": "On compounds with a large volume per atom in our tests, it missed measured formation enthalpies by 0.06 eV per atom and volumes by 1.7% on average. Its competing phases and elements may have used any of our builds. Put on one zero, their energies agreed within 0.13 meV per atom in nine of ten, but about one magnetic run in fifty ended in another state."}}, "run_times": {"relaxation_and_ground_state": ["The learned potential PET-MAD, first guess at the structure, which DFT may not use (10 atoms): 13 s on 4 vCPUs (AMD EPYC).", "Our DFT code, r²SCAN+rVV10 single point, 5 runs (spin-polarised): from 16 s (10 atoms, 3×3×3 k-mesh) to 36 s (20 atoms, 25 k-points, light settings) on 4 vCPUs, summing to 2.2 min.", "Our DFT code, r²SCAN+rVV10 single point (20 atoms, 32 k-points, spin-polarised, light settings): 15 s on 16 vCPUs (Intel Xeon).", "Our DFT code, r²SCAN+rVV10 relaxation, 2 runs (10 atoms, spin-polarised): 27 s (7×7×7 k-mesh, 2 steps) and 44 s (5×5×5 k-mesh, 6 steps) on 16 vCPUs (Intel Xeon).", "Our DFT code, r²SCAN+rVV10 single point, 6 runs (10 atoms): from 8 s (4×4×4 k-mesh, light settings) to 27 s (5×5×5 k-mesh, spin-polarised) on 4 vCPUs (Intel Xeon), summing to 97 s.", "Our DFT code, r²SCAN+rVV10 single point, 3 runs (20 atoms, spin-polarised): from 8 s (32 k-points, light settings) to 29 s (64 k-points) on 16 vCPUs (Intel Xeon), summing to 50 s.", "Our DFT code, r²SCAN+rVV10 relaxation, 4 runs (spin-polarised): from 13 s (10 atoms, 4×4×4 k-mesh, 6 steps) to 75 s (20 atoms, 32 k-points, 7 steps) on 16 vCPUs (Intel Xeon), summing to 2.1 min.", "Our DFT code, r²SCAN+rVV10 single point with band energies, 3 runs (20 atoms, spin-polarised): from 12 s (24 k-points, bands at 13 k-points) to 75 s (64 k-points, bands at 77 k-points) on 16 vCPUs (Intel Xeon), summing to 2.2 min.", "Our DFT code, r²SCAN+rVV10+SOC single point with band energies, 2 runs (20 atoms, 24 k-points): 2.4 min (bands at 13 k-points) and 3.1 min (with a search for the band edges over many further k-points) on 16 vCPUs (Intel Xeon).", "Together these used 3.5 vCPU-hours."]}}